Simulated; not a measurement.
{"formula": "SrAgF6", "space_group": "R-3m", "property": "band gap", "method": {"name": "HSE06, without phonons or spin–orbit coupling", "program": "The DFT code, with its own PAW data", "known_error": "We have no test on such magnets, and in our tests on 44 magnetic insulators of 3d metals HSE06 missed the measured gap by 0.7 eV on average."}, "notes": ["The remaining notes are on the crystal's structure and ground state.", "Without a U, r²SCAN can turn an insulating oxide or halide with moments into a metal.", "r²SCAN can give a metal moments that are too large, or that the real one lacks, and can choose the wrong order."], "caution": "The crystal's structure or ground state is in some doubt; see the notes after the results.", "structure": {"cell": {"a": 7.296, "c": 6.966}, "sites": [["Ag", "3a", 0, 0, 0], ["Sr", "3b", 0, 0, 0.5], ["F", "18h", 0.1197, 0.8803, 0.1831]], "relaxed_in": "r²SCAN", "starting_structure": "a calculated one from the Alexandria database"}, "values": {"band_gap_eV": 0.29, "gap_type": null, "least_direct_gap_eV": null, "sizes_of_the_largest_moments_within_atomic_spheres_μB": {"Ag": 0.45}}, "ground_state": {"method": "r²SCAN", "program": "dft", "energy_above_hull_meV_per_atom": 14, "band_gap_eV": 0.0, "magnetic_order": "ferromagnetic", "kind_of_order_is_decided_in_this_method": false}, "notes_on_the_results": {"notes": ["By itself the majority spin has a gap of 0.29 eV, and the minority spin one of 3.06.", "The band edges were sought over the whole zone, but the least direct gap wasn't.", "HSE06's state is the lowest that the DFT code found in a search among other orbitals, spin states and valences, in the ground state's cell and magnetic order.", "It lies 12 meV per atom below the state that HSE06 reaches without a search, which has no gap.", "Its orbitals appear to be complex ones, which carry currents even without spin–orbit coupling, since the DFT code gave up the symmetry between k and −k for them.", "Exact exchange can favour those in a structure that is held symmetric, whereas a distortion might favour real orbitals, with another gap.", "The search can miss a lower state, and doesn't try orders of the charges or orbitals that need a larger cell.", "The gap is from a k-mesh of 175 points, and changes by under 1% on one of 490.", "The remaining notes are on the crystal's structure and ground state.", "The crystal lies 14 meV per atom above another structure of this formula, one from Alexandria in space group P-1.", "The magnetic order is undecided, since the lowest states are too close to rank with confidence.", "The Ag ions lie on a symmetry axis and, by a rough count from the net moment, may have their d level partly filled, and no run started from a Jahn–Teller distortion that alternates from ion to ion. So r²SCAN could have missed a gap that needs such a distortion, or an order of the orbitals or charges."]}, "run_times": {"this_property": ["HSE06 single point (8 atoms, 175 k-points, spin-polarised): 52 s on 16 vCPUs (Intel Xeon).", "HSE06 search for a lower state of the electrons (8 atoms, 175 k-points, spin-polarised): 23 min on 16 vCPUs (Intel Xeon).", "HSE06 single point with a search for the band edges (8 atoms, 175 k-points, spin-polarised): 8.3 min on 16 vCPUs (Intel Xeon).", "HSE06 single point with a search for the band edges, on a denser k-mesh (8 atoms, 490 k-points, spin-polarised): 12 min on 16 vCPUs (Intel Xeon).", "Together these used 12 vCPU-hours."]}}